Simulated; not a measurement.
{"formula": "Mg5Ni3O8", "space_group": "R-3m", "property": "electronic permittivity and Born charges", "method": {"name": "HSE06 perturbation theory, with the ions held, on the structure from r²SCAN+U (U = 2.4 eV on Ni), in its magnetic order", "program": "dft", "known_error": "In our tests of HSE06 on 15 magnetic insulators, beside four in which it gave no value or didn't finish, the electronic permittivity was typically 6% from the measured one, and no crystal's mean error was much over 10%, except in two compounds of Eu, whose values were 20 and 51% too high."}, "notes": ["The indices and the reflectance, at normal incidence, hold well below the gap and above the vibrations, and the polarisability is by Clausius and Mossotti's relation. A single permittivity is a mean over directions, and the single index and the reflectance follow from the mean electronic permittivity. The principal indices are listed lowest first, and the birefringence is their spread.", "Tensors have x along a and y in the plane of a and b, and a Born tensor is that of the atom at its site's listed position, with a row for each direction of the field. An element's sites are numbered in the structure's order.", "The structure's stability wasn't tested in HSE06.", "The remaining notes are on the crystal's structure and ground state.", "In our tests on oxides of divalent Mn or Ni, the gap in r²SCAN with a U was mostly too narrow, by up to 1.8 eV.", "r²SCAN+U can choose the wrong magnetic order, or give one to a crystal that really has none."], "caution": "Some of these results are doubtful; see the notes after them.", "values": {"electronic_permittivity": 3.57, "refractive_index": 1.89, "principal_refractive_indices": [1.881, 1.895, 1.895], "birefringence": 0.013, "reflectance_below_the_gap": 0.095, "electronic_polarisability_Å3_per_formula_unit": 16.3, "electronic_permittivity_tensor": [[3.59, 0, 0], [0, 3.59, 0], [0, 0, 3.54]], "born_charges_e": [{"site": "Mg1", "mean": 2.02, "tensor": [[2.19, 0, 0], [0, 2.19, 0], [0, 0, 1.7]]}, {"site": "Mg2", "mean": 2.02, "tensor": [[1.87, 0, 0], [0, 1.87, 0], [0, 0, 2.33]]}, {"site": "Mg3", "mean": 2.19, "tensor": [[2.19, 0, 0], [0, 1.99, 0.09], [0, 0.07, 2.39]]}, {"site": "Ni", "mean": 1.9, "tensor": [[1.89, 0, 0], [0, 2.1, -0.04], [0, -0.03, 1.71]]}, {"site": "O1", "mean": -2.08}, {"site": "O2", "mean": -2.03, "tensor": [[-1.97, -0.1, 0.15], [-0.1, -2.09, -0.08], [0.15, -0.08, -2.03]]}]}, "structure": {"cell": {"a": 5.943, "c": 14.478}, "sites": [["Mg", "3a", 0, 0, 0], ["Mg", "3b", 0, 0, 0.5], ["Mg", "9d", 0.5, 0, 0.5], ["Ni", "9e", 0.5, 0, 0], ["O", "6c", 0, 0, 0.2492], ["O", "18h", 0.1658, 0.8342, 0.0842]], "relaxed_in": "r²SCAN+U (U = 2.4 eV on Ni)", "starting_structure": "a calculated one from the Alexandria database"}, "ground_state": {"method": "r²SCAN+U", "program": "dft", "energy_above_hull_meV_per_atom": 8, "magnetic_order": "antiferromagnetic"}, "notes_on_the_results": {"notes": ["The field's k-mesh was a little too coarse. So HSE06's response is corrected by half of the change that PBEsol+U shows from that mesh to a converged one, since HSE06's electronic permittivity changed by about that share in our tests. Uncorrected, the mean electronic permittivity is 3.57."]}, "run_times": {"this_property": ["HSE06 single point (32 atoms, 16 k-points, spin-polarised): 37 s on 16 vCPUs (AMD EPYC).", "HSE06 DFPT permittivity and Born charges with their ground state (32 atoms, 16 k-points, spin-polarised): 13 min on 32 vCPUs (AMD EPYC).", "PBEsol+U single point (32 atoms, 32 k-points, spin-polarised): 13 s on 4 vCPUs (AMD EPYC).", "PBEsol+U single point (32 atoms, 196 k-points, spin-polarised): 13 s on 16 vCPUs (AMD EPYC).", "PBEsol+U single point with band energies, 2 runs (32 atoms, 196 k-points, spin-polarised): 18 s (bands at 38 k-points) and 23 s (bands at 40 k-points) on 16 vCPUs (AMD EPYC).", "PBEsol+U DFPT permittivity and Born charges with their ground state, 2 runs (32 atoms, spin-polarised): 95 s (16 k-points) and 4.7 min (32 k-points, 144-point k-mesh for the field's response in a reduced basis) on 16 vCPUs (AMD EPYC).", "Together these used 9.0 vCPU-hours."]}}